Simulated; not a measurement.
{"material": "β-Al₁.₅In₀.₂₅Ga₀.₂₅O₃/β-Al₀.₇₅Ga₁.₂₅O₃ on β-Al₀.₇₅Ga₁.₂₅O₃(−201)", "family": "junctions of β-Ga₂O₃'s alloys", "design": {"substrate": "beta-Al0.75Ga1.25O3", "face": "-201", "first": "beta-Al1.5In0.25Ga0.25O3", "second": "beta-Al0.75Ga1.25O3"}, "junction": "β-Al₁.₅In₀.₂₅Ga₀.₂₅O₃/β-Al₀.₇₅Ga₁.₂₅O₃ on β-Al₀.₇₅Ga₁.₂₅O₃(−201)", "structure": "β-gallia", "substrate": "β-Al₀.₇₅Ga₁.₂₅O₃", "face": "(−201)", "method": {"program": "dft", "version": "0.2.0 for most permittivities and relaxations of superlattices", "settings": "PAW at 520 eV. Each layer is relaxed in r²SCAN as a strained bulk crystal. Its band edges are those of a dielectric-dependent hybrid, which is PBE0 with its share of exact exchange set once to the inverse of the layer's electronic permittivity in r²SCAN. r²SCAN adds the shifts from a finer k-mesh and from spin–orbit coupling. The potentials at the atoms of an r²SCAN superlattice line up the two layers, whose middles are held while the interfaces relax, and the barriers are the mean of its two interfaces'."}, "check_against_measurements": {"summary": "The barrier for electrons was compared with 10 measured junctions of β-(Al,Ga)₂O₃ on β-Ga₂O₃ (Bhuiyan et al., 2020, 2021 and 2023; Wakabayashi et al., 2018), each a valence offset from photoemission plus measured gaps, with up to 52% Al, which was rounded to eighths. Its mean error was 0.07 eV in a value and 0.12 eV in a change between two junctions, but nine of the ten come from one laboratory and are uncertain by 0.15 to 0.2 eV, and four are on (100), which isn't offered here since its calculated value depends by up to 0.2 eV on where the alloy's cell is cut. The barrier for holes, on which the type of alignment rests, failed its check, and the face's effect, alloys with In or more Al, other substrates and the gaps are unchecked.", "properties": {"barrier for electrons": {"bar": "met", "least_change_taken_as_resolved": "0.2 eV"}}, "failed": {"barrier for holes": "an error in a change of 0.133 eV, against a bar of 0.06 and 0.125 for predicting no change"}}, "warnings": "An alloy is one small ordered cell, the interfaces are undoped, and the atoms don't vibrate. Whether a layer could be grown, or would relax its strain, separate or take another structure, is untested.", "definitions": "The barrier for electrons is the second layer's conduction edge less the first's, and that for holes is the first's valence edge less the second's. Of the four methods, the last is the result, and the only one that the check against measurements speaks of. The substrate only sets the lattice in the plane. Strain is positive under tension, against a lattice that in an alloy is interpolated linearly between calculated ones.", "barriers_from_the_first_layer_into_the_second_eV": {"r²SCAN": {"electrons": -0.401, "holes": 0.168}, "HSE06": {"electrons": -0.336, "holes": 0.148}, "dielectric-dependent hybrid": {"electrons": -0.409, "holes": -0.009}, "that hybrid with spin–orbit coupling": {"electrons": -0.41, "holes": -0.009}}, "calculated_alignment": "between straddling and staggered, as one barrier is under 0.1 eV", "layers": [{"material": "β-Al₁.₅In₀.₂₅Ga₀.₂₅O₃", "is_an_ordered_model_of_an_alloy": true, "strains_along_the_cell_vectors_in_the_plane_percent": [-0.35, 0.07], "principal_strains_in_the_plane_percent": [-0.35, 0.07], "strain_along_the_growth_percent": 0.19, "mean_bonds_A": {"In–O": 2.125, "Al–O": 1.946, "Al–O in tetrahedra": 1.778, "Ga–O in tetrahedra": 1.823}, "electronic_permittivity_r2scan": 3.21, "share_of_exact_exchange": 0.312, "orbitals_of_the_edges_r2scan": {"valence": {"O 2p": 0.978, "Al 3p": 0.013}, "conduction": {"O 2s": 0.277, "O 2p": 0.119, "In 5s": 0.218, "Al 3s": 0.197, "Al 3p": 0.02, "Ga 4s": 0.158, "Ga 4p": 0.006}}, "gap_eV": {"r²SCAN": 3.894, "HSE06": 4.983, "dielectric-dependent hybrid": 6.364, "that hybrid with spin–orbit coupling": 6.365}, "structure_before_relaxing_A": {"symbols": ["O", "O", "O", "O", "O", "O", "O", "O", "O", "O", "O", "O", "In", "Al", "Al", "Al", "Al", "Ga", "Al", "Al"], "cell": [[14.530355, 0.0, 0.0], [0.0, 2.991, 0.0], [3.380744, 0.0, 4.618834]], "positions": [[3.247373, 0.0, 1.002287], [10.512551, 1.4955, 1.002287], [12.87661, 0.0, 1.016143], [5.611433, 1.4955, 1.016143], [8.102953, 0.0, 1.223991], [15.368131, 1.4955, 1.223991], [9.808146, 0.0, 3.394843], [2.542969, 1.4955, 3.394843], [5.034489, 0.0, 3.602691], [12.299667, 1.4955, 3.602691], [14.663727, 0.0, 3.616547], [7.398549, 1.4955, 3.616547], [4.960605, 0.0, 0.027713], [12.225783, 1.4955, 0.027713], [12.950494, 0.0, 4.591121], [5.685317, 1.4955, 4.591121], [14.52421, 0.0, 1.778251], [7.259032, 1.4955, 1.778251], [3.38689, 0.0, 2.840583], [10.652067, 1.4955, 2.840583]]}, "structure_after_relaxing_A": {"symbols": ["O", "O", "O", "O", "O", "O", "O", "O", "O", "O", "O", "O", "In", "Al", "Al", "Al", "Al", "Ga", "Al", "Al"], "cell": [[14.530355, 0.0, 0.0], [0.0, 2.991, 0.0], [3.39664, 0.0, 4.623658]], "positions": [[3.051716, -0.0, 1.083885], [10.615317, 1.4955, 0.967297], [12.903484, 0.0, 0.966405], [5.674232, 1.4955, 1.188849], [8.269609, 0.0, 1.194831], [15.250814, 1.4955, 1.26776], [10.065306, 0.0, 3.281856], [2.510453, 1.4955, 3.4021], [4.843921, -0.0, 3.723972], [12.387101, 1.4955, 3.63134], [14.686181, 0.0, 3.58866], [7.209255, 1.4955, 3.586996], [4.962203, -0.0, -0.027295], [12.247864, 1.4955, -0.021738], [13.070566, 0.0, 4.584087], [5.519806, 1.4955, 4.657924], [14.477931, 0.0, 1.785912], [7.376537, 1.4955, 1.745895], [3.292844, -0.0, 2.87268], [10.854815, 1.4955, 2.755168]]}}, {"material": "β-Al₀.₇₅Ga₁.₂₅O₃", "is_an_ordered_model_of_an_alloy": true, "strains_along_the_cell_vectors_in_the_plane_percent": [0.0, 0.0], "principal_strains_in_the_plane_percent": [-0.0, 0.0], "strain_along_the_growth_percent": -0.1, "mean_bonds_A": {"Al–O": 1.936, "Ga–O": 1.988, "Ga–O in tetrahedra": 1.843}, "electronic_permittivity_r2scan": 3.45, "share_of_exact_exchange": 0.29, "orbitals_of_the_edges_r2scan": {"valence": {"O 2p": 0.985, "Ga 4p": 0.005}, "conduction": {"O 2s": 0.309, "O 2p": 0.052, "Al 3s": 0.131, "Ga 4s": 0.496, "Ga 4p": 0.011}}, "gap_eV": {"r²SCAN": 3.66, "HSE06": 4.795, "dielectric-dependent hybrid": 5.946, "that hybrid with spin–orbit coupling": 5.946}, "structure_before_relaxing_A": {"symbols": ["O", "O", "O", "O", "O", "O", "O", "O", "O", "O", "O", "O", "Al", "Al", "Al", "Ga", "Ga", "Ga", "Ga", "Ga"], "cell": [[14.530355, 0.0, 0.0], [0.0, 2.991, 0.0], [3.385299, 0.0, 4.632968]], "positions": [[3.248361, 0.0, 1.005354], [10.513539, 1.4955, 1.005354], [12.877612, 0.0, 1.019253], [5.612435, 1.4955, 1.019253], [8.104161, 0.0, 1.227737], [15.369338, 1.4955, 1.227737], [9.811494, 0.0, 3.405232], [2.546316, 1.4955, 3.405232], [5.038042, 0.0, 3.613715], [12.30322, 1.4955, 3.613715], [14.667293, 0.0, 3.627614], [7.402115, 1.4955, 3.627614], [4.960633, 0.0, 0.027798], [12.22581, 1.4955, 0.027798], [12.955022, 0.0, 4.60517], [5.689844, 1.4955, 4.60517], [14.525964, 0.0, 1.783693], [7.260786, 1.4955, 1.783693], [3.389691, 0.0, 2.849275], [10.654869, 1.4955, 2.849275]]}, "structure_after_relaxing_A": {"symbols": ["O", "O", "O", "O", "O", "O", "O", "O", "O", "O", "O", "O", "Al", "Al", "Al", "Ga", "Ga", "Ga", "Ga", "Ga"], "cell": [[14.530355, 0.0, 0.0], [0.0, 2.991, 0.0], [3.400521, 0.0, 4.628432]], "positions": [[3.30967, 0.0, 0.994753], [10.526318, 1.4955, 0.982603], [12.834397, -0.0, 0.978918], [5.634833, 1.4955, 0.960119], [8.169045, 0.0, 1.182758], [15.360986, 1.4955, 1.227506], [9.8053, -0.0, 3.434029], [2.484956, 1.4955, 3.448202], [5.045554, 0.0, 3.590169], [12.34493, 1.4955, 3.650314], [14.651813, -0.0, 3.663766], [7.463234, 1.4955, 3.630323], [4.983233, 0.0, 0.006579], [12.187072, 1.4955, 0.017286], [12.986384, 0.0, 4.624654], [5.713188, 1.4955, 4.613588], [14.468438, -0.0, 1.803399], [7.278857, 1.4955, 1.768512], [3.368653, -0.0, 2.856913], [10.691898, 1.4955, 2.849924]]}}], "superlattice": {"thicknesses_A": {"β-Al₀.₇₅Ga₁.₂₅O₃": 13.9, "β-Al₁.₅In₀.₂₅Ga₀.₂₅O₃": 13.9}, "atoms_held": [1, 4, 7, 10, 13, 16, 19, 22, 25, 28, 31, 34, 37, 40, 43, 46, 49, 52, 55, 58, 61, 64, 67, 70, 73, 76, 79, 82, 85, 88, 91, 94, 97, 100, 103, 106, 109, 112, 115, 118], "structure_before_relaxing_A": {"symbols": ["O", "O", "O", "O", "O", "O", "O", "O", "O", "O", "O", "O", "O", "O", "O", "O", "O", "O", "O", "O", "O", "O", "O", "O", "O", "O", "O", "O", "O", "O", "O", "O", "O", "O", "O", "O", "Al", "Al", "Al", "Al", "Al", "Al", "Al", "Al", "Al", "Ga", "Ga", "Ga", "Ga", "Ga", "Ga", "Ga", "Ga", "Ga", "Ga", "Ga", "Ga", "Ga", "Ga", "Ga", "O", "O", "O", "O", "O", "O", "O", "O", "O", "O", "O", "O", "O", "O", "O", "O", "O", "O", "O", "O", "O", "O", "O", "O", "O", "O", "O", "O", "O", "O", "O", "O", "O", "O", "O", "O", "In", "In", "In", "Al", "Al", "Al", "Al", "Al", "Al", "Al", "Al", "Al", "Al", "Al", "Al", "Ga", "Ga", "Ga", "Al", "Al", "Al", "Al", "Al", "Al"], "cell": [[14.530355, 0.0, 0.0], [0.0, 2.991, 0.0], [5.861128, 0.0, 27.75627]], "positions": [[3.30967, 0.0, 0.994753], [6.710191, 0.0, 5.623185], [10.110712, 0.0, 10.251617], [10.526318, 1.4955, 0.982603], [13.926839, 1.4955, 5.611035], [2.797005, 1.4955, 10.239467], [12.834397, 0.0, 0.978918], [1.704563, 0.0, 5.60735], [5.105084, 0.0, 10.235782], [5.634833, 1.4955, 0.960119], [9.035354, 1.4955, 5.588551], [12.435875, 1.4955, 10.216983], [8.169045, 0.0, 1.182758], [11.569566, 0.0, 5.81119], [14.970087, 0.0, 10.439622], [0.830631, 1.4955, 1.227506], [4.231152, 1.4955, 5.855938], [7.631673, 1.4955, 10.48437], [9.8053, 0.0, 3.434029], [13.205821, 0.0, 8.062461], [16.606342, 0.0, 12.690893], [2.484956, 1.4955, 3.448202], [5.885477, 1.4955, 8.076634], [9.285998, 1.4955, 12.705066], [5.045554, 0.0, 3.590169], [8.446075, 0.0, 8.218601], [11.846596, 0.0, 12.847033], [12.34493, 1.4955, 3.650314], [15.745451, 1.4955, 8.278746], [4.615617, 1.4955, 12.907178], [14.651813, 0.0, 3.663766], [3.521979, 0.0, 8.292198], [6.9225, 0.0, 12.92063], [7.463234, 1.4955, 3.630323], [10.863755, 1.4955, 8.258755], [14.264276, 1.4955, 12.887187], [4.983233, 0.0, 0.006579], [8.383754, 0.0, 4.635011], [11.784275, 0.0, 9.263443], [12.187072, 1.4955, 0.017286], [1.057238, 1.4955, 4.645718], [4.457759, 1.4955, 9.27415], [12.986384, 0.0, 4.624654], [16.386905, 0.0, 9.253086], [5.257071, 0.0, 13.881518], [5.713188, 1.4955, 4.613588], [9.113709, 1.4955, 9.24202], [12.51423, 1.4955, 13.870452], [14.468438, 0.0, 1.803399], [3.338604, 0.0, 6.431831], [6.739125, 0.0, 11.060263], [7.278857, 1.4955, 1.768512], [10.679378, 1.4955, 6.396944], [14.079899, 1.4955, 11.025376], [3.368653, 0.0, 2.856913], [6.769174, 0.0, 7.485345], [10.169695, 0.0, 12.113777], [10.691898, 1.4955, 2.849924], [14.092419, 1.4955, 7.478356], [2.962585, 1.4955, 12.106788], [13.253279, 0.0, 14.969181], [16.649919, 0.0, 19.592839], [5.516204, 0.0, 24.216497], [6.286525, 1.4955, 14.852593], [9.683165, 1.4955, 19.476251], [13.079805, 1.4955, 24.099909], [8.574692, 0.0, 14.851701], [11.971332, 0.0, 19.475359], [15.367972, 0.0, 24.099017], [15.875795, 1.4955, 15.074145], [4.74208, 1.4955, 19.697803], [8.13872, 1.4955, 24.321461], [3.940817, 0.0, 15.080127], [7.337457, 0.0, 19.703785], [10.734097, 0.0, 24.327443], [10.922022, 1.4955, 15.153056], [14.318662, 1.4955, 19.776714], [17.715302, 1.4955, 24.400372], [5.736514, 0.0, 17.167152], [9.133154, 0.0, 21.79081], [12.529794, 0.0, 26.414468], [12.712016, 1.4955, 17.287396], [16.108656, 1.4955, 21.911054], [19.505296, 1.4955, 26.534712], [15.045484, 0.0, 17.609268], [18.442124, 0.0, 22.232926], [7.308409, 0.0, 26.856584], [8.058309, 1.4955, 17.516636], [11.454949, 1.4955, 22.140294], [14.851589, 1.4955, 26.763952], [10.357389, 0.0, 17.473956], [13.754029, 0.0, 22.097614], [17.150669, 0.0, 26.721272], [17.410818, 1.4955, 17.472292], [6.277103, 1.4955, 22.09595], [9.673743, 1.4955, 26.719608], [15.163766, 0.0, 13.858001], [4.030051, 0.0, 18.481659], [7.426691, 0.0, 23.105317], [7.919072, 1.4955, 13.863558], [11.315712, 1.4955, 18.487216], [14.712352, 1.4955, 23.110874], [8.741774, 0.0, 18.469383], [12.138414, 0.0, 23.093041], [15.535054, 0.0, 27.716699], [15.721369, 1.4955, 18.54322], [19.118009, 1.4955, 23.166878], [2.123166, 1.4955, 0.034266], [10.149139, 0.0, 15.671208], [13.545779, 0.0, 20.294866], [16.942419, 0.0, 24.918524], [17.5781, 1.4955, 15.631191], [6.444385, 1.4955, 20.254849], [9.841025, 1.4955, 24.878507], [13.494407, 0.0, 16.757976], [16.891047, 0.0, 21.381634], [5.757332, 0.0, 26.005292], [6.526023, 1.4955, 16.640464], [9.922663, 1.4955, 21.264122], [13.319303, 1.4955, 25.88778]]}, "structure_after_relaxing_A": {"symbols": ["O", "O", "O", "O", "O", "O", "O", "O", "O", "O", "O", "O", "O", "O", "O", "O", "O", "O", "O", "O", "O", "O", "O", "O", "O", "O", "O", "O", "O", "O", "O", "O", "O", "O", "O", "O", "Al", "Al", "Al", "Al", "Al", "Al", "Al", "Al", "Al", "Ga", "Ga", "Ga", "Ga", "Ga", "Ga", "Ga", "Ga", "Ga", "Ga", "Ga", "Ga", "Ga", "Ga", "Ga", "O", "O", "O", "O", "O", "O", "O", "O", "O", "O", "O", "O", "O", "O", "O", "O", "O", "O", "O", "O", "O", "O", "O", "O", "O", "O", "O", "O", "O", "O", "O", "O", "O", "O", "O", "O", "In", "In", "In", "Al", "Al", "Al", "Al", "Al", "Al", "Al", "Al", "Al", "Al", "Al", "Al", "Ga", "Ga", "Ga", "Al", "Al", "Al", "Al", "Al", "Al"], "cell": [[14.530355, 0.0, 0.0], [0.0, 2.991, 0.0], [5.861128, 0.0, 27.75627]], "positions": [[3.25613, 0.0, 0.947343], [6.710191, 0.0, 5.623185], [10.098444, 0.0, 10.239044], [10.524795, 1.4955, 0.936582], [13.926839, 1.4955, 5.611035], [2.809101, 1.4955, 10.195738], [12.848417, 0.0, 0.93701], [1.704563, 0.0, 5.60735], [5.087317, -0.0, 10.262387], [5.640957, 1.4955, 0.941559], [9.035354, 1.4955, 5.588551], [12.39805, 1.4955, 10.193192], [8.174386, 0.0, 1.177265], [11.569566, 0.0, 5.81119], [14.977882, 0.0, 10.453354], [0.881308, 1.4955, 1.215528], [4.231152, 1.4955, 5.855938], [7.61453, 1.4955, 10.472538], [9.803491, 0.0, 3.41997], [13.205821, 0.0, 8.062461], [16.845019, -0.0, 12.601376], [2.489739, 1.4955, 3.450166], [5.885477, 1.4955, 8.076634], [9.271233, 1.4955, 12.675289], [5.027857, 0.0, 3.57264], [8.446075, 0.0, 8.218601], [11.75015, -0.0, 12.925072], [12.329337, 1.4955, 3.641286], [15.745451, 1.4955, 8.278746], [4.754753, 1.4955, 12.9305], [14.646765, -0.0, 3.646871], [3.521979, 0.0, 8.292198], [6.992503, -0.0, 12.933653], [7.457195, 1.4955, 3.62678], [10.863755, 1.4955, 8.258755], [14.053572, 1.4955, 12.80175], [4.972529, 0.0, 0.00195], [8.383754, 0.0, 4.635011], [11.761252, 0.0, 9.234542], [12.191246, 1.4955, -0.033335], [1.057238, 1.4955, 4.645718], [4.456225, 1.4955, 9.244101], [12.979821, -0.0, 4.601638], [16.386905, 0.0, 9.253086], [5.369998, -0.0, 13.91339], [5.700695, 1.4955, 4.592219], [9.113709, 1.4955, 9.24202], [12.368706, 1.4955, 13.962591], [14.495058, 0.0, 1.765852], [3.338604, 0.0, 6.431831], [6.740895, -0.0, 11.078484], [7.28751, 1.4955, 1.759494], [10.679378, 1.4955, 6.396944], [14.040107, 1.4955, 10.954776], [3.347107, 0.0, 2.813031], [6.769174, 0.0, 7.485345], [10.141439, 0.0, 12.094712], [10.683758, 1.4955, 2.810219], [14.092419, 1.4955, 7.478356], [3.175247, 1.4955, 12.016347], [13.301947, -0.0, 15.016284], [16.649919, 0.0, 19.592839], [5.529203, 0.0, 24.228334], [6.290108, 1.4955, 14.904372], [9.683165, 1.4955, 19.476251], [13.062106, 1.4955, 24.147206], [8.563447, -0.0, 14.894663], [11.971332, 0.0, 19.475359], [15.38195, 0.0, 24.080163], [15.855944, 1.4955, 15.086433], [4.74208, 1.4955, 19.697803], [8.180565, 1.4955, 24.34768], [3.935921, -0.0, 15.097801], [7.337457, 0.0, 19.703785], [10.724618, -0.0, 24.297167], [10.876666, 1.4955, 15.182151], [14.318662, 1.4955, 19.776714], [17.727635, 1.4955, 24.410491], [5.745854, -0.0, 17.195073], [9.133154, 0.0, 21.79081], [12.299715, 0.0, 26.507004], [12.714456, 1.4955, 17.293597], [16.108656, 1.4955, 21.911054], [19.52309, 1.4955, 26.562355], [15.061228, -0.0, 17.628855], [18.442124, 0.0, 22.232926], [7.400529, -0.0, 26.797355], [8.077179, 1.4955, 17.526697], [11.454949, 1.4955, 22.140294], [14.716503, 1.4955, 26.75456], [10.364542, -0.0, 17.495123], [13.754029, 0.0, 22.097614], [17.085259, 0.0, 26.713741], [17.412315, 1.4955, 17.477033], [6.277103, 1.4955, 22.09595], [9.883649, 1.4955, 26.788649], [15.163496, -0.0, 13.847162], [4.030051, 0.0, 18.481659], [7.445944, -0.0, 23.133774], [7.920724, 1.4955, 13.916147], [11.315712, 1.4955, 18.487216], [14.71223, 1.4955, 23.138242], [8.749472, 0.0, 18.495133], [12.138414, 0.0, 23.093041], [15.424221, 0.0, 27.69798], [15.733853, 1.4955, 18.563768], [19.118009, 1.4955, 23.166878], [2.267947, 1.4955, -0.051536], [10.123338, -0.0, 15.714575], [13.545779, 0.0, 20.294866], [16.939872, 0.0, 24.908203], [17.556722, 1.4955, 15.63603], [6.444385, 1.4955, 20.254849], [9.889084, 1.4955, 24.932243], [13.514982, -0.0, 16.801163], [16.891047, 0.0, 21.381634], [5.788402, 0.0, 26.020703], [6.534222, 1.4955, 16.684391], [9.922663, 1.4955, 21.264122], [13.128784, 1.4955, 25.969078]]}}, "run_times": ["r²SCAN relaxation of a strained layer in the DFT code, 2 runs (20 atoms): 28 to 56 s each on 16 vCPUs (AMD EPYC, Intel Xeon).", "r²SCAN bands and permittivity of a strained layer in the DFT code, 2 runs (20 atoms): 48 to 103 s each on 16 vCPUs (AMD EPYC, Intel Xeon).", "r²SCAN, HSE06, dielectric-dependent hybrid and spin–orbit levels of a strained layer in the DFT code, 2 runs (20 atoms): 86 to 89 s each on 16 vCPUs (AMD EPYC, Intel Xeon).", "r²SCAN relaxation of the superlattice (120 atoms): 91 s on 16 vCPUs (AMD EPYC)."]}